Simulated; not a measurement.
{"formula": "Sr2Sb2O2Se3", "space_group": "C2/m", "property": "effective masses", "method": {"name": "r²SCAN without spin–orbit coupling or phonons, as the bare bands' conductivity masses, averaged over each edge's carriers at 300 K", "program": "The DFT code and BoltzTraP2 26.3.1", "known_error": "In our tests against HSE06 with spin–orbit coupling, r²SCAN's mean masses were 8% off for the electrons of 12 semiconductors and 13% off for the holes of nine, which were mostly too light."}, "notes": ["A carrier's mass is the harmonic mean over directions.", "The distance to the next band is the least at one k-point, among the states within 0.1 eV of the edge.", "Spin–orbit coupling on its heavy atoms can change the masses markedly.", "Coordinates of k are in the reciprocal axes of the conventional cell.", "The remaining notes are on the crystal's structure and ground state.", "A measured crystal that otherwise matches it is reported with a distortion to a lower symmetry, which the calculated one lacks."], "caution": "The crystal's structure or ground state is in some doubt; see the notes after the results.", "structure": {"cell": {"a": 13.394, "b": 4.036, "c": 9.561, "beta": 123.43}, "sites": [["Sr", "4i", 0.1021, 0, 0.3938], ["Sb", "4i", 0.3082, 0, 0.8553], ["O", "4i", 0.3137, 0, 0.6547], ["Se", "2a", 0, 0, 0], ["Se", "4i", 0.3686, 0, 0.2966]], "relaxed_in": "r²SCAN", "starting_structure": "a calculated one from the Alexandria database"}, "values": {"electron_mass_mₑ": 0.33, "electron_masses_by_direction_mₑ": {"along b": 0.16, "at 16° from the normal to the bc plane": 0.39, "at 16° from c": 5.4}, "electron_density_of_states_mass_mₑ": 0.68, "effective_density_of_conduction_states_at_300_K_per_cm3": 1.4e+19, "conduction_bottom_at": "Γ", "distance_to_the_next_conduction_band_eV": 0.62, "hole_mass_mₑ": 0.37, "hole_masses_by_direction_mₑ": {"at 13° from the normal to the bc plane": 0.18, "along b": 0.49, "at 13° from c": 1.6}, "hole_density_of_states_mass_mₑ": 0.53, "effective_density_of_valence_states_at_300_K_per_cm3": 9.7e+18, "valence_top_at": "zone-boundary point k = (1, 0, 0)", "distance_to_the_next_valence_band_eV": 1.71}, "ground_state": {"method": "r²SCAN", "program": "dft", "energy_above_hull_meV_per_atom": 0, "magnetic_order": "none"}, "notes_on_the_results": {"notes": ["The remaining notes are on the crystal's structure and ground state.", "Without spin–orbit coupling, a narrow gap in r²SCAN of a compound of Sb, Te, Hg or Tl can be too wide as well as too narrow."]}, "run_times": {"this_property": ["r²SCAN single point with band energies, 2 runs (9 atoms, 108 k-points): 14 s (bands at 69 k-points) and 21 s (bands at 52 k-points) on 4 vCPUs (AMD EPYC).", "r²SCAN single point with band energies, 4 runs (9 atoms, 108 k-points): from 12 s to 15 s (both of those: bands at 320 k-points) on 16 vCPUs (AMD EPYC), summing to 56 s.", "BoltzTraP2, band interpolation and Boltzmann transport (9 atoms, 2 bands, 634 irreducible k-points): 39 s on 4 vCPUs (AMD EPYC).", "Together these used 20 vCPU-minutes."]}}